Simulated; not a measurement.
{"formula": "VFe4Co", "space_group": "P4/mmm", "property": "optical response and colour of a metal", "method": {"name": "r²SCAN", "program": "dft", "known_error": "In our tests on 21 metals, its reflectance near 633 nm missed the measured one by 4 percentage points in the median, but by 19 to 28 in copper, TiN and AuAl₂, and in an earlier test by 38 in VN."}, "notes": ["The spectrum is that of independent particles, without local fields or spin–orbit coupling. The free electrons' damping isn't calculated, but taken as 0.1 eV. The transitions between bands are smeared by 0.1 eV, and their lifetimes, which would smooth peaks and dips, are left out.", "A reflectance is a flat surface's at normal incidence, and the colour is that of its mirror reflection in daylight. They and ε are means over polarisations. The film is free-standing and has that mean ε, and the sunlight is AM1.5G. The sphere is far smaller than the wavelength, and a value for a range is a mean over photon energy. The dip is the lowest clear local minimum from 390 to 750 nm, and its place is only rough.", "These are the figures of the magnetic order that is given, and can change much with that order. The plasma energy and colour can be far off if the moments are false.", "The lowest plasmon is taken as the first energy at which ε₁ rises through zero with an ε₂ under 2, or under 5 if that zero is sharp. The strongest peak of energy loss can lie far higher.", "The remaining notes are on the crystal's structure and ground state.", "r²SCAN puts the magnetic metals Cr, Fe and Co too low in energy beside many of their compounds, so one that has been made can seem unstable, most of all where that element is among its competing phases.", "r²SCAN can give a metal moments that are too large, or that the real one lacks, and can choose the wrong order."], "values": {"unscreened_plasma_energy_of_free_electrons_eV": 4.51, "least_unscreened_plasma_energy_over_polarisations_eV": 4.32, "polarisation_of_plasmon_and_onset": "along c", "lowest_plasmon_eV": 7.07, "interband_onset_eV": null, "reflectance_percent": {"450 nm": 53, "550 nm": 53, "633 nm": 54, "650 nm": 54}, "permittivity_at_633_nm": {"ε1": 3.1, "ε2": 23}, "dip_in_reflectance": {"wavelength_nm": 470, "reflectance_percent": 52}, "interband_ε2": {"0.5 eV": 70, "0.75 eV": 60, "1 eV": 39, "1.25 eV": 28, "1.5 eV": 24, "2 eV": 23, "3 eV": 24, "5 eV": 6.4}, "colour_CIELAB": {"L*": 78, "a*": 1, "b*": 0, "C*": 1}, "sunlight_absorbed_by_an_opaque_piece_percent": 40, "daylight_through_a_10_nm_film_percent": 20, "width_of_hyperbolic_range_eV": 0.0, "absorption_of_a_small_sphere_in_water_um2_per_um3": {"400 to 700 nm": 11, "700 to 1350 nm": 5.1}, "mean_interband_ε2_from_800_to_2500_nm": 42}, "structure": {"cell": {"a": 2.882, "c": 8.56}, "sites": [["V", "1a", 0, 0, 0], ["Fe", "2g", 0, 0, 0.3382], ["Fe", "2h", 0.5, 0.5, 0.1693], ["Co", "1d", 0.5, 0.5, 0.5]], "relaxed_in": "r²SCAN", "starting_structure": "a calculated one from the Alexandria database"}, "ground_state": {"method": "r²SCAN", "program": "dft", "energy_above_hull_meV_per_atom": 20, "magnetic_order": "ferrimagnetic"}, "notes_on_the_results": {"notes": ["The free electrons' plasma energy is 4.51 eV (4.3 across c and 4.9 along c). The plasmon is given for light polarised along c, where the crystal conducts best. That polarisation's ε₁ first rises through zero at 1.58 eV, but with an ε₂ of 21 that is too damped to count as a plasmon. The lowest zero that is sharp, or has little loss, is the plasmon at 7.07 eV. By axis, the lowest plasmons are: 7.06 eV (a zero at 1.59 eV is too damped) across c and 7.07 eV (a zero at 1.58 eV is too damped) along c.", "Up to 8 eV, the mean ε₂ of the transitions between bands has a local peak of 6.6 at 7.5 eV. For light polarised along c, the ε₂ of the transitions between bands is already over 1 at 0.3 eV, the lowest energy that is looked at, so no onset is given. A clear window, in which it stays under 1 just above the plasmon, is looked for only where the plasmon lies under 5 eV.", "The absorption of a small sphere of it in water has no strong, clear peak between 0.5 and 5 eV, but rises to 68 μm² per μm³ by 5 eV. The sphere's plasmon needs ε₁ near −3.5 and a small ε₂.", "From 3.13 eV to 3.24 eV, ε₁ is negative for one polarisation and positive for another, and that is the widest of several such stretches. But to count as hyperbolic it has to be larger in size than ε₂ in both, and no such range is 0.05 eV wide. Within that stretch it comes nearest at 3.18 eV, where ε is −0.82 + 25i across c and 0.70 + 22i along c."]}, "run_times": {"this_property": ["r²SCAN single point with independent-particle optics (6 atoms, 1,152 k-points, 54 empty bands, k·p interpolation between the k-points, spin-polarised): 25 min on 4 vCPUs (AMD EPYC)."]}}